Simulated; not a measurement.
{"material": "amorphous Si₂Tb₂O₇ on InP", "family": "amorphous insulators on silicon, germanium and other cubic channels", "design": {"channel": "InP", "host": "Si", "guest": "Tb", "share": 0.5, "nitrogen": 0}, "what": "one cell of amorphous Si₂Tb₂O₇", "formula": "Tb20O70Si20", "method": "Quenched from the melt with the learned potential PET-MAD, which also gave the vibrations, and relaxed with its cell in r²SCAN (our DFT code). The gap with vibrations is from one snapshot, so its difference from the gap at rest is noisy. A gap is at Γ. It passes over one filled level for every 20 anions, and up to as many empty ones that are spread over fewer than ten atoms. The optical permittivity is from r²SCAN in VASP.", "check_against_measurements": {"summary": "This method failed its check, against internal photoemission from one group on 12 channels and photoemission from seven groups on silicon. Between channels, a change in the insulator's conduction edge over the channel's valence edge was 0.68 eV off (root mean square), where 0.5 was allowed and predicting no change gives 0.70. A change of insulator was 0.69 eV off for electrons, against 0.64, and 0.87 for holes, against 0.92. Without silica, both were about twice as far off as predicting no change. Against internal photoemission, the conduction edges of insulators other than silica lay 0.5 eV too low on silicon, on average, and 0.5 eV too high on germanium. Barriers for holes were 0.7 eV too high on average, and Al₂O₃'s and HfO₂'s on silicon 0.9 to 2.3 eV too high. Nine of the alloy channels weren't compared, SiGe among them. The channel's gap, which the barrier for electrons subtracts, is unchecked, as are the density, the permittivity and the bonds.", "properties": {}}, "known_limit": "Where our DFT code holds a lanthanide's 4f shell in the core, it uses pslibrary's PAW files with an added f projector. That projector was set by agreement with VASP, so a repeat in VASP isn't wholly independent.", "caveats": ["The learned potential treated Tb as Y. DFT has Tb with its 4f shell in the core, so the edges leave out any 4f levels.", "By our own rule, a cell is partly crystallised if its cations' strongest Bragg peak is over half a perfect crystal's. Glassy ones have 0.15 to 0.4 of it, and some lie between.", "The hybrid's gaps of these glasses can miss those of real films by about 2 eV either way. Silica's is 9.9 eV against a measured 8.9 (Afanas'ev and Stesmans, 2000)."], "quench_ps": 13.8, "partly_crystallised": false, "density_g_cm3": 5.188, "optical_permittivity_zz": 2.973, "gap_ev": {"r2scan": 4.785, "hse06": 5.852, "dielectric_dependent_pbe0": 7.427, "dielectric_dependent_pbe0_with_vibrations": 7.198}, "cations": {"Si": {"anions_around": 4.0, "median_bond_angstrom": 1.623}, "Tb": {"anions_around": 6.5, "median_bond_angstrom": 2.32}}, "largest_force_left_ev_angstrom": 0.031, "structure_from_learned_potential": {"lattice_angstrom": [[11.653, 0.0, 0.0], [0.0, 11.653, 0.0], [0.0, 0.0, 11.653]], "sites_fractional": [["Si", 0.3918, 0.0948, 0.8553], ["O", 0.4357, 0.0661, 0.1504], ["O", 0.9101, 0.4052, 0.8636], ["Tb", 0.7339, 0.6807, 0.6277], ["O", 0.6961, 0.0714, 0.1047], ["Tb", 0.5247, 0.8274, 0.3966], ["O", 0.0692, 0.7909, 0.434], ["O", 0.3763, 0.0312, 0.7322], ["Tb", 0.4869, 0.567, 0.0298], ["O", 0.1209, 0.9559, 0.1417], ["O", 0.9321, 0.0828, 0.1059], ["O", 0.5546, 0.3835, 0.0349], ["O", 0.7678, 0.9424, 0.6626], ["Tb", 0.7791, 0.362, 0.6395], ["O", 0.9023, 0.2143, 0.7373], ["Si", 0.7212, 0.9445, 0.5313], ["O", 0.1, 0.7919, 0.6702], ["Tb", 0.503, 0.3201, 0.701], ["O", 0.0705, 0.2367, 0.9003], ["O", 0.8717, 0.6594, 0.9046], ["Tb", 0.9858, 0.5609, 0.7832], ["O", 0.2777, 0.107, 0.9342], ["O", 0.8968, 0.746, 0.559], ["Tb", 0.9325, 0.7716, 0.0534], ["O", 0.1447, 0.404, 0.4931], ["Si", 0.557, 0.5341, 0.4936], ["O", 0.4524, 0.8166, 0.7572], ["Si", 0.9984, 0.9996, 0.1936], ["O", 0.7221, 0.77, 0.0278], ["Tb", 0.5743, 0.1478, 0.478], ["O", 0.6146, 0.475, 0.6046], ["O", 0.1654, 0.5402, 0.8393], ["Tb", 0.2449, 0.3057, 0.8862], ["Si", 0.2808, 0.432, 0.1637], ["Tb", 0.1514, 0.9702, 0.9486], ["O", 0.9805, 0.0519, 0.5727], ["Si", 0.6549, 0.3512, 0.3436], ["Si", 0.9806, 0.2947, 0.8163], ["O", 0.6016, 0.6107, 0.1594], ["O", 0.229, 0.6016, 0.432], ["O", 0.0258, 0.042, 0.3244], ["O", 0.7503, 0.0603, 0.4627], ["Si", 0.1121, 0.0642, 0.6108], ["O", 0.9194, 0.8852, 0.2104], ["O", 0.8104, 0.0899, 0.9118], ["Tb", 0.7198, 0.3967, 0.9464], ["Si", 0.3978, 0.7761, 0.8786], ["O", 0.3606, 0.772, 0.5076], ["O", 0.1486, 0.2031, 0.5732], ["O", 0.5915, 0.1499, 0.6631], ["Si", 0.733, 0.69, 0.9057], ["Si", 0.8099, 0.1203, 0.0454], ["O", 0.5123, 0.017, 0.3568], ["Si", 0.399, 0.0235, 0.2778], ["O", 0.5797, 0.9359, 0.5508], ["O", 0.0405, 0.6484, 0.1398], ["Si", 0.0691, 0.3204, 0.5825], ["O", 0.7423, 0.3858, 0.2423], ["O", 0.2971, 0.1015, 0.3346], ["O", 0.1183, 0.0308, 0.7461], ["O", 0.2841, 0.6321, 0.6612], ["Tb", 0.9027, 0.1574, 0.4264], ["Tb", 0.911, 0.0176, 0.773], ["O", 0.1457, 0.444, 0.1936], ["O", 0.6974, 0.7616, 0.794], ["O", 0.5652, 0.2545, 0.3], ["O", 0.3409, 0.3524, 0.2638], ["O", 0.8164, 0.2659, 0.0687], ["Tb", 0.4683, 0.2606, 0.1369], ["Si", 0.0344, 0.5265, 0.2003], ["O", 0.0543, 0.5969, 0.566], ["O", 0.9293, 0.4495, 0.1484], ["O", 0.3469, 0.4324, 0.7662], ["O", 0.2034, 0.9882, 0.5381], ["O", 0.6001, 0.6662, 0.4874], ["Tb", 0.8875, 0.7722, 0.3563], ["O", 0.4155, 0.2314, 0.839], ["Si", 0.0349, 0.7419, 0.5625], ["Si", 0.3263, 0.6393, 0.5268], ["O", 0.8391, 0.536, 0.6695], ["Si", 0.1089, 0.5372, 0.4524], ["O", 0.4761, 0.7831, 0.9915], ["Si", 0.2894, 0.5574, 0.782], ["O", 0.0209, 0.5464, 0.3444], ["O", 0.433, 0.2687, 0.5268], ["O", 0.354, 0.8907, 0.2859], ["O", 0.5043, 0.031, 0.9114], ["Tb", 0.2923, 0.2699, 0.4223], ["O", 0.2719, 0.8413, 0.8793], ["O", 0.4187, 0.5382, 0.5082], ["Tb", 0.1824, 0.929, 0.3578], ["O", 0.6689, 0.3431, 0.7864], ["O", 0.3429, 0.5503, 0.1418], ["O", 0.3027, 0.3462, 0.0535], ["O", 0.6148, 0.8259, 0.2205], ["Tb", 0.5642, 0.9452, 0.0729], ["O", 0.717, 0.2942, 0.4573], ["O", 0.9257, 0.2555, 0.2747], ["Si", 0.6828, 0.7176, 0.1634], ["O", 0.588, 0.4677, 0.3772], ["O", 0.9827, 0.9001, 0.9201], ["Si", 0.8599, 0.3346, 0.1882], ["O", 0.8083, 0.6891, 0.2137], ["O", 0.9441, 0.3123, 0.5302], ["O", 0.7368, 0.8377, 0.4444], ["Tb", 0.5764, 0.9762, 0.738], ["O", 0.3735, 0.6336, 0.8682], ["O", 0.068, 0.3664, 0.7144], ["Tb", 0.2796, 0.8719, 0.678], ["O", 0.6593, 0.5748, 0.9219]]}, "structure_after_r2scan": {"lattice_angstrom": [[11.937, 0.282, 0.045], [0.282, 11.484, -0.069], [0.045, -0.069, 11.356]], "sites_fractional": [["Si", 0.3974, 0.095, 0.8501], ["O", 0.4325, 0.0656, 0.1512], ["O", 0.9027, 0.4172, 0.865], ["Tb", 0.7447, 0.7053, 0.6329], ["O", 0.6575, 0.1231, 0.0872], ["Tb", 0.5106, 0.8146, 0.3807], ["O", 0.0487, 0.7919, 0.4496], ["O", 0.3887, 0.0417, 0.7177], ["Tb", 0.4801, 0.5876, 0.0556], ["O", 0.0904, 0.9464, 0.1239], ["O", 0.8793, 0.0593, 0.1249], ["O", 0.5639, 0.4089, 0.0557], ["O", 0.7714, 0.9421, 0.6506], ["Tb", 0.7728, 0.36, 0.6445], ["O", 0.9045, 0.2131, 0.7547], ["Si", 0.7393, 0.9287, 0.5117], ["O", 0.1383, 0.7963, 0.6644], ["Tb", 0.5022, 0.3146, 0.7018], ["O", 0.0711, 0.2498, 0.9152], ["O", 0.8543, 0.6668, 0.9071], ["Tb", 0.9755, 0.5716, 0.7711], ["O", 0.2799, 0.1067, 0.9232], ["O", 0.9267, 0.7517, 0.6637], ["Tb", 0.9412, 0.7763, 0.0374], ["O", 0.1425, 0.4002, 0.497], ["Si", 0.5645, 0.5353, 0.4908], ["O", 0.4602, 0.8097, 0.7495], ["Si", 0.975, 0.9847, 0.1946], ["O", 0.7118, 0.7916, 0.0404], ["Tb", 0.5797, 0.139, 0.4657], ["O", 0.5994, 0.4541, 0.6002], ["O", 0.1583, 0.5635, 0.8298], ["Tb", 0.2468, 0.3056, 0.8934], ["Si", 0.2914, 0.4297, 0.1749], ["Tb", 0.1511, 0.9749, 0.9361], ["O", 0.9801, 0.053, 0.5716], ["Si", 0.671, 0.3486, 0.3387], ["Si", 0.9789, 0.3014, 0.8272], ["O", 0.5649, 0.6745, 0.1997], ["O", 0.2251, 0.5967, 0.4298], ["O", 0.0135, 0.0262, 0.3234], ["O", 0.7571, 0.0401, 0.4322], ["Si", 0.1085, 0.0644, 0.6082], ["O", 0.9143, 0.8614, 0.2124], ["O", 0.7912, 0.064, 0.9112], ["Tb", 0.72, 0.4159, 0.9541], ["Si", 0.4021, 0.7759, 0.8734], ["O", 0.3514, 0.7717, 0.4926], ["O", 0.1434, 0.2017, 0.5762], ["O", 0.6035, 0.1472, 0.6555], ["Si", 0.7204, 0.709, 0.9165], ["Si", 0.786, 0.1234, 0.039], ["O", 0.4703, 0.0169, 0.3746], ["Si", 0.3773, 0.0185, 0.2711], ["O", 0.6022, 0.9152, 0.5271], ["O", 0.0317, 0.6463, 0.1527], ["Si", 0.0634, 0.3215, 0.5851], ["O", 0.759, 0.374, 0.2342], ["O", 0.2646, 0.0914, 0.3157], ["O", 0.1182, 0.0342, 0.7457], ["O", 0.3003, 0.6241, 0.654], ["Tb", 0.8979, 0.1566, 0.4223], ["Tb", 0.9078, 0.009, 0.7657], ["O", 0.1549, 0.4376, 0.192], ["O", 0.6872, 0.7885, 0.8057], ["O", 0.5787, 0.2583, 0.2979], ["O", 0.3468, 0.3408, 0.2715], ["O", 0.8294, 0.2621, 0.0519], ["Tb", 0.4919, 0.2575, 0.1266], ["Si", 0.0404, 0.5153, 0.1985], ["O", 0.0518, 0.5996, 0.571], ["O", 0.9419, 0.441, 0.141], ["O", 0.3358, 0.428, 0.7701], ["O", 0.2004, 0.9906, 0.5284], ["O", 0.6046, 0.668, 0.5005], ["Tb", 0.9095, 0.7226, 0.3353], ["O", 0.4264, 0.2317, 0.8559], ["Si", 0.0415, 0.7506, 0.5871], ["Si", 0.3282, 0.6358, 0.5151], ["O", 0.8261, 0.5373, 0.6581], ["Si", 0.1109, 0.5353, 0.4577], ["O", 0.4739, 0.7886, 0.9917], ["Si", 0.2856, 0.5612, 0.7826], ["O", 0.0221, 0.5389, 0.3476], ["O", 0.4314, 0.2548, 0.5253], ["O", 0.3453, 0.8819, 0.2666], ["O", 0.5054, 0.0216, 0.9033], ["Tb", 0.2884, 0.2522, 0.4255], ["O", 0.2814, 0.8501, 0.8711], ["O", 0.4285, 0.5456, 0.4755], ["Tb", 0.1725, 0.9165, 0.3531], ["O", 0.6636, 0.3482, 0.7977], ["O", 0.3405, 0.5549, 0.1689], ["O", 0.322, 0.3558, 0.0537], ["O", 0.6412, 0.867, 0.2411], ["Tb", 0.567, 0.952, 0.0689], ["O", 0.7304, 0.2835, 0.4523], ["O", 0.947, 0.2457, 0.2635], ["Si", 0.6788, 0.7412, 0.1802], ["O", 0.6171, 0.4757, 0.3719], ["O", 0.989, 0.8957, 0.9035], ["Si", 0.8768, 0.3242, 0.1767], ["O", 0.7897, 0.6663, 0.2101], ["O", 0.9424, 0.3138, 0.532], ["O", 0.7928, 0.8041, 0.4644], ["Tb", 0.5876, 0.9677, 0.7288], ["O", 0.3707, 0.6336, 0.8726], ["O", 0.0604, 0.3703, 0.7198], ["Tb", 0.2968, 0.8793, 0.6654], ["O", 0.6483, 0.5975, 0.9387]]}, "run_times": ["r²SCAN and HSE06 on the channel's crystal in our DFT code (8 atoms): 28 s on 16 vCPUs (AMD EPYC).", "melt, quench and vibrations of the glass with PET-MAD, 6 runs (110 atoms): 1,655 to 3,302 s each on 4 vCPUs (AMD EPYC).", "r²SCAN relaxation of the glass in our DFT code, 6 runs (110 atoms): 213 to 869 s each on 16 vCPUs (AMD EPYC, Intel Xeon).", "levels of the glass in our DFT code, once with HSE06 and twice with dielectric-dependent PBE0, 6 runs (110 atoms): 219 to 631 s each on 16 vCPUs (AMD EPYC, Intel Xeon).", "melt and quench of the insulator on the channel with PET-MAD, 10 runs (243 atoms): 1,167 to 7,077 s each on 16 vCPUs (AMD EPYC).", "r²SCAN relaxation of the stack in our DFT code, 10 runs (243 atoms): 232 to 1,166 s each on 16 vCPUs (Intel Xeon)."]}